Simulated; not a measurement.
{"formula": "K3Bi2(PO4)3", "space_group": "C2/c", "property": "spin–orbit splittings at the band edges", "method": {"name": "r²SCAN with spin–orbit coupling", "program": "dft", "known_error": "In our tests on 11 semiconductors with no atom heavier than tellurium, r²SCAN's split-off energies were typically 5% under the measured ones (in Carrier and Wei, arXiv:cond-mat/0403409), while its gaps are usually too narrow, and its spin splittings have had only one test against measurement (Sakano et al., arXiv:1205.3005)."}, "notes": ["The bands, and so the gap, were made self-consistent with spin–orbit coupling, with no atom moved.", "The crystal has an inversion, which with time reversal keeps every level twofold, so no band's spins are split.", "Coordinates of k are in the reciprocal axes of the conventional cell.", "The remaining notes are on the crystal's structure and ground state.", "With spin–orbit coupling a gap in r²SCAN is usually too narrow, so it needn't be nearer the real one than the gap without."], "caution": "The crystal's structure or ground state is in some doubt; see the notes after the results.", "structure": {"cell": {"a": 13.73, "b": 13.402, "c": 6.809, "beta": 114.71}, "sites": [["K", "4a", 0, 0, 0], ["K", "4e", 0, 0.224, 0.25], ["K", "4e", 0, 0.4833, 0.25], ["Bi", "8f", 0.238, 0.3554, 0.1688], ["P", "4e", 0, 0.7433, 0.25], ["P", "8f", 0.2409, 0.3933, 0.6373], ["O", "8f", 0.0661, 0.3277, 0.9419], ["O", "8f", 0.0702, 0.1901, 0.679], ["O", "8f", 0.1568, 0.0664, 0.3716], ["O", "8f", 0.1733, 0.338, 0.4215], ["O", "8f", 0.1717, 0.4774, 0.6663], ["O", "8f", 0.2313, 0.1814, 0.1707]], "relaxed_in": "r²SCAN", "starting_structure": "a measured one from the Crystallography Open Database"}, "values": {"r²SCAN_gap_without_the_coupling_eV": 4.5, "r²SCAN_gap_with_the_coupling_eV": 3.7, "valence_top_at": "near k = (0.46, 0.04, −0.5)", "conduction_bottom_at": "near k = (0.67, 0, −0.56)", "valence_spin_splitting_meV": 0, "valence_spin_splitting_coefficient_α_eV_Å": 0, "conduction_spin_splitting_meV": 0, "conduction_spin_splitting_coefficient_α_eV_Å": 0}, "ground_state": {"method": "r²SCAN", "program": "dft", "energy_above_hull_meV_per_atom": 0, "magnetic_order": "none"}, "notes_on_the_results": {"notes": ["Without the coupling, neither edge is a threefold level that lies clear of the other bands, so no split-off energy is given.", "The remaining notes are on the crystal's structure and ground state.", "The ground state's band edges weren't searched for again with spin–orbit coupling, so its gap with that may be too wide.", "Without spin–orbit coupling, a wide gap in r²SCAN of an oxide of Bi is typically within about 10% of the measured edge of absorption."]}, "run_times": {"this_property": ["r²SCAN+SOC single point with band energies (40 atoms, 18 k-points, with a search for the band edges over many further k-points): 44 s on 16 vCPUs (AMD EPYC)."]}}